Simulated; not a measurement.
{"material": "amorphous SiO₂/largely crystalline HfO₂ with an oxide layer of 50% Al and 50% Tc", "family": "dipole layers between amorphous silica and largely crystalline hafnia", "design": {"dopant": "Tc", "codopant": "Al", "share": 50}, "added_cations_1e14_per_cm2": {"Al": 3.63, "Tc": 3.63}, "method": "Learned potentials made this structure. NEP89 quenched the two films, and PET-MAD relaxed them, and then, with every mass set to 25 u, melted the middle of the stack at 5000 K, held it at 3200 K for 4.5 ps, cooled it to 1400 K in 9 ps and then to 100 K, and relaxed it. r²SCAN at 500 eV (PAW, Γ point, dipole correction) then relaxed it for up to 12 steps, towards 0.12 eV/Å. Atoms tagged 0 stayed where the potentials put them, and those tagged 2 moved as one body. The undoped stacks' and crystalline oxides' values were calculated beforehand in the DFT code, with the same PAW files. A threshold shift is the vacuum step of a blank, which is the same stack with a layer of HfO₂, less this stack's. In trials with Tc alone, no chain of bonds joined the silica to the hafnia in 8 of 11 cells. The shift of such a cell is that of two separate faces with the oxide between them, and not of a bonded gate stack.", "check_against_measurements": "This method missed its check: for six elements, differences between mean shifts were 0.32 V off, where 0.25 was allowed and predicting no change gives 0.44. That supports a large change's direction, and not its size. The other quantities are unchecked. Measured with Al alone, in other stacks: +40 mV for each 10¹⁴/cm² (Suarez-Segovia et al., IEEE Electron Device Letters), and +0.12 V for 0.56 nm of its oxide (Zheng et al., IEEE Transactions on Electron Devices, 2022). No measured shift was compared for Tc.", "limits": "There is no silicon channel, gate metal or fixed charge, and the layer was put at the interface by hand. The potentials have no explicit long-range electrostatics. PET-MAD's energies favour large dipoles more than r²SCAN's do, so it probably exaggerates differences between layers. The slab's free faces can set its gap. The melt's height is fixed by an assumed volume for each oxide, which the added thickness mostly repeats.", "note": "This is one small glass. Its step scatters from glass to glass by 0.6 to 1.2 V, depending on the layer, so only the mean of many is a prediction. A state's shares are as the DFT code divides it among the atoms, and another division would give other shares.", "zero_of_the_shifts": "The blank only adds HfO₂ to HfO₂, which should shift nothing, yet its vacuum step lies 0.26 ± 0.05 V from that of the stack with no layer, for an unknown cause. So the zero of these shifts is unsure by about that much, and those from the blank were mostly more negative than the measured ones.", "left_out_of_the_mean_because": "the gap was under 0.2 eV", "r2SCAN": {"vacuum_step_hafnia_less_silica_eV": -4.032, "slab_gap_eV": 0.045, "highest_filled_state_shares": {"O": 0.96, "Si": 0.03, "Hf": 0.0, "Tc": 0.0, "Al": 0.01}, "lowest_empty_state_shares": {"O": 0.5, "Si": 0.0, "Hf": 0.02, "Tc": 0.48, "Al": 0.0}, "threshold_shift_V": 2.342, "largest_force_left_eV_per_angstrom": 0.1, "dopants": {"Al": {"effective_coordination_number": 4.15, "oxygen_bond_angstrom": 1.768, "share_of_its_oxygens_on_Si": 0.44, "share_of_its_oxygens_on_Hf": 0.56}, "Tc": {"effective_coordination_number": 3.95, "oxygen_bond_angstrom": 1.724, "share_of_its_oxygens_on_Si": 0.0, "share_of_its_oxygens_on_Hf": 0.59}}, "Si_O_Si_bridges": 43, "oxygens_on_one_Si": 10, "O_O_bonds": 0}, "structure_from_the_learned_potentials": {"cell_angstrom": [10.5, 10.5, 30.0], "elements": "O O O O O O O O O Si O O Si Si O Si Si Si O O O O O O O Si O O O O O Si O O O O O O O O O O Si Si Si O Si O O O Si O O O Si Si O O Si Si Si O Si O Si Si O O Si O Si Si O Hf O O O O O O O Hf Hf O O O Hf Hf O Hf O O O Hf Hf O Hf O O O Hf O O O O O O Hf O O O O Hf O O Hf O Hf Hf O O O O Hf O Hf O O O O O Hf O Hf Hf O Hf Hf O Hf O Hf O O O Tc Al Tc O O Tc O O Al O O O O O O O O Al Tc Al O O O O O O O", "tags": "1001000100101011101011011101100011011110001100100000001011101111101100002221211212211121211222111111121212112122211111221221121112222212212221221111111111111111111111111111", "positions_angstrom": [[4.741, 3.488, 9.987], [7.977, 2.748, 6.645], [0.426, 9.484, 7.228], [3.084, 8.852, 13.793], [2.584, 2.646, 5.518], [4.185, 0.449, 5.979], [9.515, 9.741, 5.041], [1.546, 5.691, 9.588], [2.039, 4.202, 7.544], [7.746, 1.691, 7.841], [3.371, 0.093, 15.351], [6.371, 1.012, 7.384], [2.242, 0.877, 9.231], [0.568, 9.525, 5.601], [6.528, 6.396, 14.884], [5.248, 4.902, 9.438], [1.806, 5.554, 11.173], [9.56, 9.828, 8.015], [6.953, 2.128, 11.897], [1.297, 8.131, 5.104], [8.649, 5.927, 9.977], [5.631, 0.18, 10.307], [8.597, 4.931, 5.404], [0.344, 9.609, 11.878], [7.635, 2.237, 9.34], [3.52, 3.012, 10.969], [0.085, 3.268, 6.016], [8.279, 5.435, 12.522], [4.695, 8.254, 10.382], [8.351, 9.051, 7.26], [9.152, 0.88, 7.845], [5.559, 10.349, 6.637], [4.114, 2.064, 12.072], [0.265, 5.573, 11.73], [2.138, 6.81, 7.279], [0.758, 0.534, 9.693], [9.494, 9.312, 9.549], [9.15, 3.511, 11.033], [2.605, 4.215, 11.592], [9.245, 4.48, 7.988], [2.243, 1.184, 7.67], [7.773, 6.522, 7.355], [9.24, 5.101, 11.267], [5.116, 7.142, 14.544], [9.147, 3.828, 6.479], [1.614, 5.299, 5.221], [4.421, 9.803, 14.258], [8.038, 7.598, 5.018], [1.598, 0.23, 5.268], [6.657, 4.666, 8.615], [1.607, 3.85, 6.026], [4.051, 5.562, 8.538], [10.165, 6.702, 6.384], [6.602, 9.758, 5.497], [8.166, 2.207, 10.878], [1.216, 6.734, 5.944], [0.706, 9.494, 14.804], [5.019, 7.163, 12.921], [4.758, 9.616, 9.49], [2.69, 1.112, 6.101], [4.45, 7.035, 11.407], [2.832, 6.754, 11.565], [10.17, 10.334, 10.629], [3.212, 10.132, 9.481], [2.268, 9.358, 15.123], [8.066, 5.465, 8.535], [5.362, 5.854, 10.748], [9.107, 0.908, 11.159], [8.619, 6.443, 5.982], [5.19, 9.317, 7.869], [2.451, 5.576, 8.292], [8.099, 9.102, 5.648], [5.59, 3.94, 23.164], [4.12, 7.44, 24.552], [2.825, 2.193, 24.927], [10.482, 3.825, 19.927], [5.267, 9.19, 24.977], [9.456, 8.904, 20.53], [2.066, 4.401, 16.058], [8.12, 3.941, 22.975], [2.481, 8.445, 16.494], [6.707, 5.69, 23.455], [1.456, 2.193, 23.452], [6.939, 2.325, 21.37], [1.653, 5.668, 21.318], [9.121, 7.598, 15.908], [1.457, 9.192, 23.45], [6.099, 2.217, 19.568], [0.018, 2.19, 24.978], [8.552, 0.228, 20.946], [7.072, 9.22, 21.378], [2.826, 9.194, 24.924], [2.824, 5.696, 24.926], [4.12, 0.44, 24.555], [2.863, 4.108, 20.721], [4.741, 0.854, 20.125], [8.494, 4.009, 20.944], [5.308, 8.682, 15.062], [7.263, 0.461, 19.436], [4.89, 9.688, 17.928], [5.782, 9.431, 19.591], [2.87, 7.442, 22.967], [1.643, 9.236, 21.365], [5.265, 5.689, 24.977], [4.66, 3.618, 19.914], [8.075, 5.693, 24.931], [9.359, 2.129, 20.948], [8.347, 6.442, 14.138], [0.34, 3.942, 23.165], [5.873, 2.463, 17.443], [0.341, 7.442, 23.164], [0.019, 9.192, 24.977], [9.371, 7.441, 24.557], [5.186, 5.186, 17.583], [2.122, 2.191, 21.152], [8.132, 7.377, 20.853], [3.92, 6.421, 15.386], [5.7, 5.505, 19.67], [4.119, 3.939, 24.555], [8.12, 0.441, 22.973], [0.891, 6.389, 17.208], [8.077, 2.193, 24.932], [8.122, 7.44, 22.973], [2.976, 0.304, 20.821], [7.562, 4.165, 16.045], [6.708, 2.192, 23.457], [0.031, 0.424, 19.962], [7.233, 4.043, 19.339], [9.443, 5.826, 20.792], [2.87, 0.442, 22.969], [5.592, 0.442, 23.165], [9.373, 0.44, 24.556], [0.342, 0.441, 23.161], [1.456, 5.693, 23.451], [2.858, 7.422, 20.759], [5.267, 2.19, 24.982], [6.708, 9.191, 23.454], [2.863, 6.256, 17.068], [5.594, 7.44, 23.164], [9.37, 3.941, 24.559], [8.076, 9.194, 24.93], [0.426, 5.733, 19.145], [2.868, 3.942, 22.971], [0.018, 5.692, 24.98], [7.598, 9.034, 17.648], [0.324, 4.363, 16.017], [0.642, 9.225, 19.75], [5.948, 3.934, 16.489], [10.493, 2.821, 15.464], [8.979, 6.887, 18.645], [0.02, 2.109, 19.245], [1.523, 2.16, 18.475], [2.53, 2.254, 9.964], [10.332, 9.086, 13.381], [4.172, 5.858, 20.897], [5.325, 0.036, 13.228], [6.949, 5.602, 21.344], [10.078, 5.411, 14.833], [10.36, 9.27, 17.903], [8.95, 8.113, 13.417], [2.314, 4.933, 18.894], [3.56, 7.397, 18.64], [5.546, 1.088, 11.838], [9.058, 8.21, 17.483], [3.295, 9.083, 17.92], [2.252, 9.971, 19.052], [6.488, 7.423, 19.562], [10.001, 4.388, 17.548], [5.034, 3.696, 15.129], [1.122, 7.531, 19.633], [4.201, 8.991, 20.83], [9.346, 1.961, 18.07]]}, "structure_after_r2SCAN": {"cell_angstrom": [10.5, 10.5, 30.0], "elements": "O O O O O O O O O Si O O Si Si O Si Si Si O O O O O O O Si O O O O O Si O O O O O O O O O O Si Si Si O Si O O O Si O O O Si Si O O Si Si Si O Si O Si Si O O Si O Si Si O Hf O O O O O O O Hf Hf O O O Hf Hf O Hf O O O Hf Hf O Hf O O O Hf O O O O O O Hf O O O O Hf O O Hf O Hf Hf O O O O Hf O Hf O O O O O Hf O Hf Hf O Hf Hf O Hf O Hf O O O Tc Al Tc O O Tc O O Al O O O O O O O O Al Tc Al O O O O O O O", "tags": "1001000100101011101011011101100011011110001100100000001011101111101100002221211212211121211222111111121212112122211111221221121112222212212221221111111111111111111111111111", "positions_angstrom": [[4.702, 3.45, 9.918], [7.977, 2.748, 6.645], [0.426, 9.484, 7.228], [3.222, 8.915, 13.765], [2.584, 2.646, 5.518], [4.185, 0.449, 5.979], [9.515, 9.741, 5.041], [1.587, 5.709, 9.615], [2.039, 4.202, 7.544], [7.746, 1.691, 7.841], [3.53, 0.136, 15.35], [6.371, 1.012, 7.384], [2.244, 0.819, 9.21], [0.568, 9.525, 5.601], [6.702, 6.455, 14.902], [5.24, 4.874, 9.411], [1.859, 5.547, 11.187], [9.56, 9.828, 8.015], [7.02, 2.137, 11.891], [1.297, 8.131, 5.104], [8.652, 5.924, 9.99], [5.62, 0.17, 10.306], [8.597, 4.931, 5.404], [0.418, 9.628, 11.845], [7.653, 2.246, 9.347], [3.537, 2.977, 10.958], [0.085, 3.268, 6.016], [8.374, 5.459, 12.55], [4.744, 8.22, 10.374], [8.351, 9.051, 7.26], [9.152, 0.88, 7.845], [5.559, 10.349, 6.637], [4.2, 2.1, 12.092], [0.314, 5.582, 11.746], [2.138, 6.81, 7.279], [0.745, 0.48, 9.617], [9.462, 9.3, 9.557], [9.204, 3.521, 11.042], [2.624, 4.183, 11.579], [9.245, 4.48, 7.988], [2.243, 1.184, 7.67], [7.773, 6.522, 7.355], [9.296, 5.112, 11.252], [5.292, 7.186, 14.505], [9.147, 3.828, 6.479], [1.614, 5.299, 5.221], [4.565, 9.848, 14.236], [8.038, 7.598, 5.018], [1.598, 0.23, 5.268], [6.657, 4.666, 8.615], [1.607, 3.85, 6.026], [4.051, 5.562, 8.538], [10.165, 6.702, 6.384], [6.602, 9.758, 5.497], [8.228, 2.215, 10.86], [1.216, 6.734, 5.944], [0.852, 9.567, 14.788], [5.155, 7.179, 12.898], [4.768, 9.59, 9.477], [2.69, 1.112, 6.101], [4.516, 7.007, 11.4], [2.907, 6.716, 11.629], [10.185, 10.318, 10.598], [3.214, 10.076, 9.48], [2.418, 9.426, 15.09], [8.066, 5.465, 8.535], [5.368, 5.781, 10.76], [9.166, 0.919, 11.165], [8.619, 6.443, 5.982], [5.19, 9.317, 7.869], [2.451, 5.576, 8.292], [8.099, 9.102, 5.648], [5.855, 4.038, 23.164], [4.385, 7.539, 24.551], [3.09, 2.292, 24.926], [10.719, 3.92, 19.945], [5.532, 9.288, 24.976], [9.669, 8.996, 20.499], [2.286, 4.505, 16.058], [8.384, 4.04, 22.974], [2.653, 8.513, 16.476], [6.972, 5.788, 23.454], [1.721, 2.292, 23.451], [7.159, 2.435, 21.364], [1.903, 5.772, 21.337], [9.319, 7.677, 15.918], [1.722, 9.29, 23.449], [6.318, 2.316, 19.562], [0.283, 2.288, 24.978], [8.78, 0.325, 20.93], [7.306, 9.32, 21.378], [3.09, 9.293, 24.924], [3.088, 5.795, 24.925], [4.385, 0.539, 24.554], [3.091, 4.215, 20.71], [4.96, 0.958, 20.134], [8.724, 4.113, 20.934], [5.45, 8.723, 15.036], [7.483, 0.56, 19.437], [5.089, 9.796, 17.939], [5.99, 9.532, 19.582], [3.135, 7.54, 22.966], [1.866, 9.324, 21.359], [5.53, 5.788, 24.976], [4.886, 3.722, 19.907], [8.339, 5.792, 24.93], [9.572, 2.227, 20.95], [8.521, 6.476, 14.129], [0.605, 4.041, 23.164], [6.104, 2.585, 17.436], [0.606, 7.541, 23.163], [0.283, 9.29, 24.976], [9.636, 7.54, 24.556], [5.42, 5.3, 17.58], [2.334, 2.293, 21.163], [8.352, 7.476, 20.839], [4.108, 6.468, 15.372], [5.921, 5.606, 19.665], [4.384, 4.038, 24.554], [8.385, 0.54, 22.972], [1.075, 6.485, 17.201], [8.341, 2.292, 24.931], [8.386, 7.539, 22.972], [3.188, 0.402, 20.801], [7.82, 4.333, 16.114], [6.972, 2.291, 23.456], [0.271, 0.518, 20.003], [7.46, 4.142, 19.342], [9.664, 5.932, 20.767], [3.135, 0.541, 22.968], [5.857, 0.541, 23.164], [9.638, 0.539, 24.555], [0.606, 0.54, 23.16], [1.72, 5.792, 23.45], [3.072, 7.522, 20.723], [5.532, 2.289, 24.981], [6.973, 9.29, 23.454], [3.048, 6.369, 17.027], [5.859, 7.539, 23.163], [9.635, 4.04, 24.558], [8.341, 9.293, 24.929], [0.627, 5.817, 19.095], [3.132, 4.041, 22.97], [0.282, 5.791, 24.979], [7.81, 9.151, 17.628], [0.547, 4.416, 15.99], [0.858, 9.314, 19.72], [6.202, 4.06, 16.492], [10.741, 2.886, 15.41], [9.157, 6.993, 18.629], [0.243, 2.201, 19.258], [1.736, 2.223, 18.469], [2.528, 2.133, 10.06], [10.462, 9.16, 13.369], [4.4, 5.963, 20.884], [5.474, 0.097, 13.23], [7.18, 5.702, 21.343], [10.283, 5.489, 14.84], [10.576, 9.352, 17.903], [9.097, 8.17, 13.47], [2.519, 5.034, 18.902], [3.761, 7.506, 18.625], [5.612, 1.113, 11.8], [9.256, 8.314, 17.473], [3.5, 9.183, 17.87], [2.47, 10.044, 19.041], [6.703, 7.523, 19.565], [10.25, 4.433, 17.542], [5.328, 3.81, 15.114], [1.323, 7.612, 19.629], [4.417, 9.095, 20.829], [9.55, 2.03, 18.105]]}, "run_times": ["melt and quench of 2 cells with the learned potential PET-MAD, 64 runs (172 atoms): 3,551 to 6,414 s each on 4 vCPUs (AMD EPYC, Intel Xeon).", "r²SCAN relaxation, 128 runs (172 atoms): 168 to 1,793 s each on 16 vCPUs (AMD EPYC, Intel Xeon).", "HSE06 single point, 2 runs (172 atoms): 1,101 to 1,253 s each on 16 vCPUs (AMD EPYC, Intel Xeon)."]}